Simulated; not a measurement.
{"formula": "ZrO2", "space_group": "P4_2/nmc", "property": "point defect", "of": {"defect": "Mn on Zr's site"}, "method": {"name": "DD-RSH-CAM supercell at one k-point, with the atoms relaxed from where r²SCAN left them after a search in PBEsol, and corrected for its size", "program": "VASP 6.6.1, with our DFT code for the band gap and the permittivities, and pydefect 0.10.1 for the correction", "known_error": "Only four levels of V to Ni in semiconductors were checked, which were 0.5 eV from measured ones on average and up to 1.2; those tests had no relaxation in the hybrid. This method failed a later check on 3d metals on a host atom's site, though it would have passed without the cases in Ge. It missed 4 of 13 measured levels, and we allowed at most a fifth. With each missed one put at a band edge, it was off by 27% of the gap on average, and a guess of mid-gap by 28%. That leaves out 32 more, which it hadn't settled or hadn't been run for. Of the 8 in hosts other than Ge it missed 1, and was off by 19%, against that guess's 23%."}, "notes": ["Charges from +3 to −3 were calculated, in a supercell of 60 atoms whose images lie 9.6 Å apart. There, at one mean-value k-point, away from Γ, VASP relaxed 39 defect structures with PBEsol, and then, with r²SCAN, the best at each charge that the defect held. A relaxation stops, often at its first step in the second functional, once it is predicted to gain under 4 meV more in the first or 8 meV in the second, and that gain is counted. One that runs out of steps may have up to 50 meV left. The size correction (after Kumagai and Oba) uses a static permittivity of 18 to 75 by axis.", "Only the nearest neighbours are listed, so longer bonds may be left out.", "The remaining notes are on the crystal's structure and ground state.", "The gap in r²SCAN is typically 20 to 30% too narrow, by our tests."], "caution": "Some of these results are doubtful; see the notes after them.", "values": {"host_band_gap_eV": 6.66, "stable_charges": null, "transition_levels": [{"charges": "+2/0", "above_valence_band_eV": null, "below_conduction_band_eV": null}, {"charges": "0/-1", "above_valence_band_eV": null, "below_conduction_band_eV": null}, {"charges": "-1/-2", "above_valence_band_eV": null, "below_conduction_band_eV": null}, {"charges": "-2/-3", "above_valence_band_eV": null, "below_conduction_band_eV": null}]}, "structure": {"origin_choice": 2, "cell": {"a": 3.601, "c": 5.228}, "sites": [["Zr", "2a", 0.75, 0.25, 0.75], ["O", "4d", 0.25, 0.25, 0.0532]], "relaxed_in": "r²SCAN", "starting_structure": "a calculated one from the Materials Project"}, "ground_state": {"method": "r²SCAN", "program": "our DFT code", "energy_above_hull_meV_per_atom": 27, "magnetic_order": "none"}, "notes_on_the_results": {"notes": ["VASP then relaxed the perfect cell and seven of the defect's structures in DD-RSH-CAM, on the same lattice. The perfect cell's atoms moved by up to 0.02 Å, which gained 0.04 eV, and the defect's structures were given the same moves beforehand. The valence-band top is the perfect cell's highest level, moved by r²SCAN's step from its k-point to the true top. The gap of 6.66 eV is DD-RSH-CAM's by our DFT code on r²SCAN's structure, plus the 0.04 eV by which relaxing widened it at the cell's k-point. DD-RSH-CAM's share of exact exchange falls from 100% at short range to 20% at long range, which is the inverse of the crystal's electronic permittivity, and is half way between at 0.3 Å. Where a band edge is made of d levels whose shell isn't full, DD-RSH-CAM's gap can be far too wide: by 1 to 3 eV in the monoxides from MnO to NiO (Liu et al., 2020, J. Phys.: Condens. Matter 32, 015502). In our tests it is 0.7 eV too wide in TiO₂, whose shell is empty, and in LiCoO₂, whose cobalt has no moment, it is 6.5 eV where HSE06 gives 4.2.", "With r²SCAN, VASP also ran the states that are stable or nearly so in a larger supercell, of 144 atoms whose images lie 12.7 Å apart, but not every run there finished and came to rest. So they all keep the first cell's energies.", "As the Fermi level rises through the gap, the defect's charge seems to go from +2 to 0, then −1, then −2, then −3. (+2/0) isn't settled, and came out 1.67 eV above the valence-band top and 4.99 eV below the conduction-band bottom. It takes more than one electron at once (negative U), and there the charge +1 lies 0.84 eV higher. (0/−1) isn't settled, and came out 1.78 eV above the valence-band top and 4.88 eV below the conduction-band bottom. (−1/−2) isn't settled, and came out 2.52 eV above the valence-band top and 4.14 eV below the conduction-band bottom. (−2/−3) isn't settled, and came out 6.33 eV above the valence-band top and 0.32 eV below the conduction-band bottom.", "Counting from the valence-band top, the study from r²SCAN's energies, in HSE06's gap of 5.7 eV, has (+3/+2) at 1.03 eV; (+2/+1) at 1.12 eV; (+1/0) at 1.60 eV; (0/−1) at 2.58 eV; (−1/−2) at 2.92 eV. That puts (+3/+2) 4.68 eV, (+2/+1) 4.59 eV, (+1/0) 4.11 eV, (0/−1) 3.12 eV and (−1/−2) 2.78 eV below HSE06's conduction-band bottom.", "At a charge of +2, with one unpaired electron and 58% of the atoms' spin on one Mn, it has 6 O at 1.81 to 2.41 Å, where Zr had 8 O at 2.06 to 2.41 Å (of which 2 O are now 3.00 to 3.05 Å away), and lies 0.4 Å off the site. At a charge of 0, with three unpaired electrons and 85% of the atoms' spin on one Mn, it has 6 O at 1.87 to 2.03 Å, where Zr had 8 O at 2.06 to 2.41 Å (of which 2 O are now 3.06 Å away), and lies 0.4 Å off the site. At a charge of −1, with four unpaired electrons and 96% of the atoms' spin on one Mn, it has 6 O at 1.87 to 2.22 Å, where Zr had 8 O at 2.06 to 2.41 Å (of which 2 O are now 2.99 Å away), and lies 0.4 Å off the site. At a charge of −2, with five unpaired electrons and 97% of the atoms' spin on one Mn, it has 8 O at 2.14 to 2.56 Å, where Zr had 8 O at 2.06 to 2.41 Å. At a charge of −3, with four unpaired electrons and 87% of the atoms' spin on one Mn, it has 6 O at 2.11 to 2.48 Å, where Zr had 8 O at 2.06 to 2.41 Å (of which 2 O are now 2.61 to 2.65 Å away).", "The defect's own relaxation in DD-RSH-CAM gained 0.21 eV at +3, 2.15 eV at +2, 0.07 eV at +1, 0.04 eV at 0, 0.02 eV at −1, 0.06 eV at −2 and 0.21 eV at −3.", "The following capture's numbers are only for information, and aren't settled, since its level isn't. At a charge of −1 the defect can capture an electron from the conduction-band bottom, which frees 4.14 eV. The atoms then move, by 4.8 amu^½ Å in mass-weighted distance, and give 2.00 eV to phonons, so the emission peaks at 2.14 eV. Of that relaxation, 0.46 eV is the correction for the cell's size, mostly for the ions' polarisation beyond it. The motion and its forces are only those within the cell. By the forces that set off that motion, the phonons' mean energy is 64 meV, and so the Huang–Rhys factor is 31. That makes the band 0.85 eV wide at half its height in the cold, and 0.92 eV at 300 K. The two states' parabolas cross 0.57 eV up, which is the classical barrier to capture without light. Any error in DD-RSH-CAM's gap passes into these energies.", "Where Mn has a partly filled d or f shell, its levels are less sure, since its starting structures and spins come from semilocal functionals, and a hybrid too can misplace such a shell. At a charge of +2 the host's own atoms have taken moments in the hybrid, which the runs without spin lack. That can make it far too stable, so these levels and energies can't be trusted.", "The functionals r²SCAN and HSE06 agree that this defect can turn positive (a donor level) or negative (an acceptor level), and that it is stable at a charge of +3, +2, +1, 0, −1 and −2. A level counts here however deep it is, and needn't dope the crystal. Further charges may be stable in HSE06. The defect has no settled list of charges in DD-RSH-CAM. Of the levels that can be compared, (0/−1) differs most: r²SCAN and HSE06 put it 45% and 34% of the way up their gaps, and differ by 11% of the gap. Levels that aren't settled in DD-RSH-CAM are left out of this comparison, and the functionals may differ more on those. These results aren't independent: each hybrid starts from r²SCAN's structures and spins and tries no other charge, and r²SCAN takes HSE06's band edges.", "Across a series of dopants on Zr's site in this crystal, r²SCAN, HSE06 and DD-RSH-CAM mostly agree on the trend of the levels that all three give as values. Among 11 dopants, 37 pairs of those levels have the same charges and lie at least 5% of the gap apart in some functional, and all three put 35 of these pairs in the same order. That leaves out any level that one of them doesn't settle, on which they may agree less. On whether a dopant can turn positive, negative, both or neither anywhere in the gap, they agree for 9 of the 9 whose stable charges all three give.", "The remaining notes are on the crystal's structure and ground state.", "The crystal lies 27 meV per atom above another structure of this formula, a measured one (COD 2300296) in space group P2_1/c."]}, "run_times": {"this_property": ["Our DFT code, r²SCAN DFPT permittivity and Born charges with their ground state (6 atoms, 150 k-points, further k-points of its own for the field's response): 7 s on 4 vCPUs (AMD EPYC).", "Our DFT code, RPA@r²SCAN dielectric matrix at one q-point with its ground state (6 atoms, 8 k-points, 609 empty bands, 150 eV screening cutoff): 5 s on 4 vCPUs (AMD EPYC).", "Our DFT code, DD-RSH-CAM single point (6 atoms, 72 k-points): 10 s on 16 vCPUs (AMD EPYC).", "Our DFT code, DD-RSH-CAM's screened stand-in single point with band energies (6 atoms, 72 k-points, bands at 4 k-points): 15 s on 16 vCPUs (AMD EPYC).", "Our DFT code, r²SCAN single point (6 atoms, 150 k-points): 6 s on 4 vCPUs (Intel Xeon).", "Our DFT code, HSE06 single point with band energies (6 atoms, 72 k-points, bands at 4 k-points): 11 s on 16 vCPUs (AMD EPYC).", "Our DFT code, r²SCAN single point with band energies (6 atoms, 256 k-points, bands at 4 k-points): 9 s on 4 vCPUs (Intel Xeon).", "Our DFT code, r²SCAN DFPT Γ-point phonons, permittivity and Born charges with their ground state (6 atoms, 150 k-points, further k-points of its own for the field's response): 19 s on 4 vCPUs (AMD EPYC).", "pydefect, finite-size charge corrections, 52 runs: 2 to 4 s each on 4 vCPUs, summing to 1.9 min.", "Its runs, timed or not, include those on the perfect crystal, and the semilocal search for the defect's structures."]}}